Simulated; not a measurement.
{"formula": "FeAs2O", "space_group": "Pmc2_1", "property": "spontaneous polarisation and its reversal", "method": {"name": "r²SCAN+rVV10, with a search for a non-polar structure from which the Berry phase could be followed, at 0 K", "program": "The DFT code, with our own scripts for that search", "known_error": "The error of these figures isn't known, since our tests against measurement counted no such run."}, "notes": ["The search went on to far references, which take a large shear, or a shift of over 1.2 Å for some atom or 0.56 Å as a root mean square.", "Of three far references that were found, DFT was given only the one that a learned potential, PET-OMat, chose after relaxing each itself. No value here is the potential's.", "References were sought only in the cell of the crystal's magnetic order. An antipolar order that needs a larger cell wasn't tried, and could lie far lower, even below the crystal.", "The remaining notes are on the crystal's structure and ground state.", "Without a U, the gap in r²SCAN+rVV10 of a compound with moments on an open d shell can be several times too narrow.", "r²SCAN+rVV10 can choose the wrong magnetic order, or give one to a crystal that really has none."], "caution": "Some of these results are doubtful; see the notes after them.", "structure": {"cell": {"a": 3.502, "b": 7.397, "c": 5.887}, "sites": [["Fe", "2a", 0, 0.1706, 0], ["As", "2a", 0, 0.1649, 0.4225], ["As", "2b", 0.5, 0.3431, 0.6026], ["O", "2b", 0.5, 0.2324, 0.8877]], "relaxed_in": "r²SCAN+rVV10", "starting_structure": "a calculated one from the Open Quantum Materials Database"}, "values": {"spontaneous_polarisation_μC_per_cm2": null, "switching_barrier_upper_bound_meV_per_atom": null, "polar_well_depth_upper_bound_meV_per_atom": null, "ideal_switching_field_upper_bound_MV_per_cm": null}, "ground_state": {"method": "r²SCAN+rVV10", "program": "dft", "energy_above_hull_meV_per_atom": 327, "magnetic_order": "antiferromagnetic"}, "notes_on_the_results": {"notes": ["No polarisation or barrier is given. The reference is a non-polar structure halfway to the reversed crystal, but it came out with no gap, or one under 0.15 eV, which in a magnet may be a failing of the calculation. Each atom is taken straight to a nearby place of its kind in the reversed copy, so routes on which a group turns far, and most on which layers slide, aren't tried.", "Relaxed with its symmetry held, the reference has space group Pmma, and came out 23.2 meV per atom below the crystal.", "With its own axes and origin, it has a = 5.14 Å, b = 3.531 Å and c = 7.323 Å, with Fe at 2e (0.25, 0, 0.1253), As at 2e (0.25, 0, 0.7764), As at 2f (0.25, 0.5, 0.5483) and O at 2f (0.25, 0.5, 0.1367).", "This reference did relax, but we give no depth for the polar well where a calculation on its route failed or is in doubt.", "A far one, in space group P2_1/c, lies 26.8 meV per atom above the crystal. It gives no polarisation, since it came out with no gap, or one under 0.15 eV, which in a magnet may be a failing of the calculation.", "The reference lies below the crystal, so the crystal is at best metastable."]}, "run_times": {"this_property": ["r²SCAN+rVV10 relaxation, 5 runs (16 atoms, spin-polarised): from 26 s (144 k-points, 9 steps) to 50 s (64 k-points, 16 steps) on 16 vCPUs (AMD EPYC), summing to 2.8 min.", "r²SCAN+rVV10 single point, 2 runs (16 atoms, spin-polarised): 19 s (320 k-points) and 23 s (336 k-points) on 16 vCPUs (AMD EPYC).", "The learned potential PET-OMat, screening of polarisation-switching paths (16 atoms, 3 paths): 18 s on 4 vCPUs (AMD EPYC).", "Together these used 56 vCPU-minutes."]}}